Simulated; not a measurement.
{"reaction": "Ti(OMe)4(NHMe2) → Ti(OMe)4 + HNMe2", "what": "Loss of NHMe2 from (dimethylamine)tetramethoxotitanium as a neutral molecule, in the gas", "ligands": {"OMe": "methoxo", "NHMe2": "dimethylamine"}, "about": "Each species is calculated as one uncharged molecule in vacuum, in its lowest form found, whatever its form in a real solid, liquid or vapour. Molecules are chosen to fill series, and some have never been made.", "series": ["Loss of NHMe2 from M(OMe)4(NHMe2) as a neutral molecule, in the gas", "Loss of L from Ti(OMe)4L as a neutral molecule, in the gas", "Loss of NHMe2 from Ti(NHMe2)Z4 as a neutral molecule, in the gas"], "method": {"program": "The DFT code, in Gaussian basis sets, with all electrons and scalar relativity (X2C).", "structures": "Shapes, conformers and spins were searched with the learned potential OrbMol-v2. The lowest few of each spin were then relaxed in PBE0-D3(BJ), which also gave the harmonic vibrations. That used x2c-TZVPPall on C and H, and the energies' basis on other atoms.", "energies": "Single points on those structures, each with a search for lower electronic states, in x2c-TZVPPall (quadruple zeta from K on) with added diffuse functions, and with no counterpoise correction. Open shells are unrestricted, and so is a singlet where that lowers it. Each species has the spin that is lowest in ωB97M-V, which is the main method. ωB97M(2) is a double hybrid.", "CCSD(T)": "On restricted Hartree–Fock orbitals, in x2c-TZVPPall, plus MP2's change on going to x2c-QZVPPall with added diffuse functions. Hf to Hg instead have cc-pwCVTZ-PP and cc-pwCVQZ-PP, with core potentials. The valence is correlated, with any shells just under it, and the rest is frozen. It isn't extrapolated to a complete basis.", "thermal_terms": "An ideal gas at 1 bar, of rigid rotors with PBE0-D3(BJ)'s unscaled harmonic vibrations. The entropy of modes under about 100 cm⁻¹ is damped by Grimme's formula. Only one conformer counts, so entropies and free energies of floppy molecules are rough. All the methods share these terms, and the spin–orbit shift.", "charges_and_bond_orders": "Intrinsic charges and spin populations come from the DFT code's own form of intrinsic atomic orbitals, and bond orders are Wiberg–Mayer indices in similar orbitals.", "spin_orbit_coupling": "Only degenerate radicals' first-order lowering is counted, from their PBE0 orbitals, or for a free atom from the DFT code's built-in PBE atom."}, "check_against_measurements": "This reaction counts as unchecked, as the check had too few cases like it. On 25 measured binding enthalpies of neutral ligands (mostly CO on transition metals, and amines and ethers on group 13), ωB97M-V is off by a mean of 13 kJ/mol (12%), and misses the marks that were set beforehand.", "check_of_the_search": "Of 139 random reactions that were searched again, with 2.5 times the effort and other random starts, 0 of 263 species and 2 of 32 saddles came out over 4 kJ/mol lower. The largest fall in a barrier was 41 kJ/mol (13%). The reaction enthalpies moved by a mean of 0.1 kJ/mol (0.04%). That leaves out 1 whose repeat hadn't ended.", "products_less_reactants": {"enthalpy_at_298_K_kJ_per_mol": {"ωB97M-V": 61.8, "PBE0-D3(BJ)": 55.1, "r²SCAN-D4": 60.1, "ωB97M(2)": 64.4, "CCSD(T)": 72.0}, "agreement": "The 5 values agree on its sign. They span 17 kJ/mol, or 27% of ωB97M-V's.", "its_parts_kJ_per_mol": {"ωB97M-V electronic energy": 68.5, "spin–orbit shift": 0.0, "PBE0-D3(BJ) zero-point energy": -8.5, "heating to 298 K": 1.8}, "PBE0-D3(BJ)_entropy_at_298_K_J_per_mol_K": 186, "ωB97M-V_Gibbs_energy_at_1_bar_kJ_per_mol": {"298 K": 6, "500 K": -30, "700 K": -65}, "D3(BJ)_dispersion's_part_of_PBE0's_value_kJ_per_mol": 24.0}, "the_broken_bond_in_PBE0-D3(BJ)": {"ligand": "NHMe2", "distances_Å": {"Ti–N": 2.33}, "bond_order": 0.24, "relaxed_force_constant_N_per_m": 70, "ligand's_intrinsic_charge_e": 0.14, "ligand's_Bader_charge_e": 0.08, "electronic_energy_to_part_the_unrelaxed_fragments_kJ_per_mol": 102, "their_relaxation_afterwards_kJ_per_mol": {"the rest": -39, "the ligand": -1}}, "ceilings_on_the_rate": {"method": "A rough ceiling, as no path was searched: the equilibrium constant, times the rate at which the two products would rejoin if every collision of hard spheres 5 Å across did so, and at most kT/h. A barrier to rejoining, a change of spin or the need to line up makes the real rate lower, perhaps by powers of ten. It's the forward rate alone, in the high-pressure limit, so a small molecule at a reactor's pressure can be far slower, and a surface far faster. The rates aren't checked against measurements, and an error of 10 kJ/mol changes one 8-fold at 300 °C. The methods share their entropies, whose error can be tenfold too, and isn't in the spread.", "200 °C": {"log10_of_the_rate_per_s": {"ωB97M-V": 12.6, "PBE0-D3(BJ)": 13.0, "r²SCAN-D4": 12.8, "ωB97M(2)": 12.3, "CCSD(T)": 11.5}, "spread_across_methods_in_powers_of_ten": 1.5, "at the cap that kT/h sets": ["PBE0-D3(BJ)"], "in_ωB97M-V": {"set_by": "the products' parting", "ΔH_kJ_per_mol": 59, "log10_of_the_prefactor_of_exp(−ΔH/RT)_per_s": 19.2}}, "300 °C": {"log10_of_the_rate_per_s": {"ωB97M-V": 13.1, "PBE0-D3(BJ)": 13.1, "r²SCAN-D4": 13.1, "ωB97M(2)": 13.1, "CCSD(T)": 12.8}, "spread_across_methods_in_powers_of_ten": 0.3, "at the cap that kT/h sets": ["ωB97M-V", "PBE0-D3(BJ)", "r²SCAN-D4", "ωB97M(2)"]}, "400 °C": "In every method it's at the cap that kT/h sets, 10^13.1 per s, so the energies don't limit it."}, "species": [{"species": "Ti(OMe)4(NHMe2)", "name": "(dimethylamine)tetramethoxotitanium", "formula": "C6H19NO4Ti", "spin": "singlet", "starts_relaxed": {"by the learned potential": 56, "by DFT, until clearly higher": 2}, "in_PBE0-D3(BJ)": {"bonds_to_the_centre": [{"ligand": "OMe", "count": 3, "distances_Å": {"Ti–O": 1.832}, "bond_order": 0.87, "relaxed_force_constant_N_per_m": 280, "ligand's_intrinsic_charge_e": -0.43}, {"ligand": "OMe", "count": 1, "distances_Å": {"Ti–O": 1.811}, "bond_order": 0.95, "relaxed_force_constant_N_per_m": 243, "ligand's_intrinsic_charge_e": -0.38}, {"ligand": "NHMe2", "count": 1, "distances_Å": {"Ti–N": 2.33}, "bond_order": 0.24, "relaxed_force_constant_N_per_m": 70, "ligand's_intrinsic_charge_e": 0.14}], "angles_degrees": {"N–Ti–O": [81, 83, 180], "O–Ti–O": [96, 98, 99, 115, 120]}, "centre's_charge_e": {"intrinsic": 1.53, "Bader": 2.34}, "dipole_moment_D": 1.22, "highest_filled_level_eV": -7.15, "orbital_gap_eV": 6.39, "zero_point_energy_kJ_per_mol": 688.2, "entropy_at_298_K_J_per_mol_K": 607, "strongest_harmonic_infrared_bands_[cm⁻¹,km/mol]": [[632, 231], [1149, 597], [1185, 294], [1212, 247], [2991, 346]], "atoms_Å": "Ti 0.000 0.000 0.000; C -2.355 0.863 -1.599; O -1.018 0.518 -1.433; H -2.991 0.428 -0.819; H -2.487 1.952 -1.566; H -2.718 0.511 -2.570; C 1.696 -2.445 -0.003; O 1.362 -1.157 -0.413; H 1.705 -3.128 -0.859; H 0.987 -2.834 0.738; H 2.695 -2.458 0.449; C -0.433 1.075 2.743; O 0.129 1.072 1.469; H -1.000 1.998 2.909; H -1.109 0.223 2.877; H 0.351 1.019 3.507; C -2.045 -2.203 0.365; O -1.171 -1.182 0.714; H -2.416 -2.082 -0.659; H -2.906 -2.216 1.043; H -1.550 -3.179 0.430; C 0.948 2.859 -1.054; N 1.512 1.524 -0.906; C 2.782 1.547 -0.190; H 0.042 2.802 -1.655; H 0.687 3.238 -0.065; H 1.653 3.555 -1.523; H 1.658 1.120 -1.825; H 3.507 2.222 -0.660; H 3.191 0.539 -0.156; H 2.598 1.883 0.830"}}, {"species": "Ti(OMe)4", "name": "tetramethoxotitanium", "formula": "C4H12O4Ti", "spin": "singlet", "starts_relaxed": {"by the learned potential": 32, "by DFT, until clearly higher": 2}, "in_PBE0-D3(BJ)": {"bonds_to_the_centre": [{"ligand": "OMe", "count": 4, "distances_Å": {"Ti–O": 1.792}, "bond_order": 0.96, "relaxed_force_constant_N_per_m": 346, "ligand's_intrinsic_charge_e": -0.38}], "angles_degrees": {"O–Ti–O": [109, 110]}, "centre's_charge_e": {"intrinsic": 1.51, "Bader": 2.32}, "dipole_moment_D": 0.08, "highest_filled_level_eV": -7.65, "orbital_gap_eV": 7.07, "zero_point_energy_kJ_per_mol": 436.7, "entropy_at_298_K_J_per_mol_K": 522, "strongest_harmonic_infrared_bands_[cm⁻¹,km/mol]": [[644, 595], [1167, 660], [1192, 1171], [3005, 403], [3076, 275]], "atoms_Å": "Ti 0.000 0.000 0.000; C -1.435 -0.094 2.677; O -1.194 -0.239 1.314; H -0.596 0.398 3.181; H -2.335 0.509 2.838; H -1.592 -1.073 3.140; C 0.354 -2.254 -2.008; O 0.362 -1.560 -0.803; H 1.362 -2.606 -2.247; H 0.006 -1.621 -2.831; H -0.305 -3.126 -1.939; C -1.805 1.880 -1.556; O -0.682 1.138 -1.204; H -2.161 1.580 -2.547; H -1.558 2.946 -1.591; H -2.620 1.736 -0.839; C 2.861 0.397 0.924; O 1.514 0.661 0.696; H 3.149 -0.582 0.526; H 3.071 0.407 1.998; H 3.481 1.162 0.447"}}, {"species": "HNMe2", "name": "dimethylamine", "formula": "C2H7N", "smiles": "CNC", "spin": "singlet"}], "run_times": ["search over shapes, conformers and spins, with the learned potential OrbMol-v2, 3 runs (10 to 31 atoms): 16 to 581 s each on 4 vCPUs (AMD EPYC).", "PBE0-D3(BJ) relaxations and vibrations, in the DFT code (31 atoms): 552 s on 16 vCPUs (AMD EPYC).", "single points in four functionals, with PBE0's charges and bond orders, in the DFT code (31 atoms): 239 s on 16 vCPUs (AMD EPYC).", "PBE0-D3(BJ) relaxations and vibrations, in the DFT code (21 atoms): 201 s on 8 vCPUs (AMD EPYC).", "single points in four functionals, with PBE0's charges and bond orders, in the DFT code (21 atoms): 91 s on 8 vCPUs (AMD EPYC).", "PBE0-D3(BJ) relaxations and vibrations, in the DFT code (10 atoms): 17 s on 4 vCPUs (AMD EPYC).", "single points in four functionals, with PBE0's charges and bond orders, in the DFT code (10 atoms): 28 s on 4 vCPUs (AMD EPYC).", "CCSD(T) in a triple-zeta basis, and MP2 in a quadruple-zeta one, in the DFT code (31 atoms): 57 s on one H100.", "CCSD(T) in a triple-zeta basis, and MP2 in a quadruple-zeta one, in the DFT code (21 atoms): 356 s on 32 vCPUs (AMD EPYC).", "CCSD(T) in a triple-zeta basis, and MP2 in a quadruple-zeta one, in the DFT code (10 atoms): 11 s on 8 vCPUs (AMD EPYC).", "PBE0-D3(BJ) single points of the two unrelaxed fragments, in the DFT code (21 atoms): 18 s on 8 vCPUs (AMD EPYC)."]}